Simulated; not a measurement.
{"formula": "SrNi2Pt3", "space_group": "P6/mmm", "property": "altermagnetism and spin splitting", "method": {"name": "r²SCAN", "program": "dft", "known_error": "Its classing of a given order agreed with a second analysis for all 137 antiferromagnets in our tests, so it is as sure as the calculated order and structure."}, "notes": ["The values leave out spin–orbit coupling."], "caution": "The crystal's structure or ground state is in some doubt; see the notes after the results.", "structure": {"cell": {"a": 5.394, "c": 4.026}, "sites": [["Sr", "1a", 0, 0, 0], ["Ni", "2c", "1/3", "2/3", 0], ["Pt", "3g", 0.5, 0, 0.5]], "relaxed_in": "r²SCAN", "starting_structure": "a calculated one from the Alexandria database"}, "values": {"is_altermagnet": false, "largest_spin_moment_within_a_sphere_μB": 0.54}, "ground_state": {"method": "r²SCAN", "program": "dft", "energy_above_hull_meV_per_atom": 23, "magnetic_order": "antiferromagnetic"}, "notes_on_the_results": {"notes": ["In the calculated order, spins are parallel out to 3.11 Å, and opposed in all of the Ni–Ni pairs at 4.03 Å and in all at 5.09 Å. The real crystal's pattern can be another.", "It isn't an altermagnet, since a translation takes one spin's atoms to the other's, which makes the two spins' bands the same at every k-point. None of the orders that were searched is one.", "The remaining notes are on the crystal's structure and ground state.", "Only some starts reach its moments, and DFT often gives such a metal moments that the real one lacks, so this one's may not be real."]}}